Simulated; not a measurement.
{"formula": "Sn3Se4", "space_group": "C2/m", "property": "phonon spectrum", "method": {"name": "harmonic phonons by finite displacements in r²SCAN+rVV10", "program": "Our DFT code for the forces and phonopy 4.13 for the interpolation, with our own scripts for the force constants and sums", "known_error": "In our tests of r²SCAN, 11 of 136 crystals with a measured structure had an imaginary mode, and in 7 crystals whose lowest mode was at 20i to 73i cm⁻¹, VASP's lay within 9 cm⁻¹ of it."}, "notes": ["The force constants are from frozen waves at 6 distinct wavevectors, on a superlattice that is at least 7 Å across.", "The electrons are smeared by 0.15 eV, which weakens any anomaly that comes from the Fermi surface.", "The zone's boundary is listed only where a wave doubles the cell.", "In a metal an imaginary mode can depend on the functional: in our test on a compound without moments, one of about 70i cm⁻¹ in r²SCAN was a real 75 in PBEsol.", "The k-points can move a metal's low modes far: in our tests a denser mesh raised one by half in one metal, and made a large imaginary one real in another.", "The dispersion's lines are in the reciprocal axes of the conventional cell, and run from Γ up to the wave that doubles the primitive cell. A point with * is interpolated, which is least sure for the lowest branches, and can make a real mode imaginary. On a superlattice under 10 Å across, a low mode with * can be off by half or more, as one was in our test of HfVGe.", "A negative frequency is an imaginary one.", "Wavevectors q are in the reciprocal axes of the conventional cell.", "The values leave out spin–orbit coupling."], "caution": "Some of these results are doubtful; see the notes after them.", "structure": {"cell": {"a": 15.447, "b": 3.996, "c": 6.934, "beta": 115.95}, "sites": [["Sn", "2a", 0, 0, 0], ["Sn", "4i", 0.2639, 0, 0.2762], ["Se", "4i", 0.125, 0, 0.4535], ["Se", "4i", 0.3735, 0, 0.0292]], "relaxed_in": "r²SCAN+rVV10", "starting_structure": "a calculated one from the Alexandria database"}, "values": {"has_imaginary_modes": true, "most_imaginary_frequency_cm-1": -49, "most_imaginary_at": "q = (1, 0, 1/2)", "highest_frequency_cm-1": 192, "optical_frequencies_at_gamma_cm-1": [50, 62, 65, 66, 75, 79, 103, 105, 108, 111, 113, 123, 126, 132, 141, 141, 174, 192], "frequencies_at_zone_boundary_cm-1": {"q = (1, 0, 1/2)": [-49, 18, 28, 48, 59, 61, 75, 76, 84, 94, 94, 107, 112, 119, 121, 134, 139, 141, 141, 172, 175], "q = (1, 0, 0)": [10, 29, 39, 44, 46, 55, 64, 66, 88, 90, 107, 107, 110, 117, 124, 130, 135, 142, 142, 170, 185], "q = (0, 0, 1/2)": [27, 35, 44, 56, 64, 67, 69, 71, 78, 101, 108, 108, 109, 112, 121, 130, 142, 143, 146, 168, 174], "q = (1/2, 1/2, 1/2)": [41, 53, 60, 66, 67, 78, 84, 87, 98, 98, 103, 107, 112, 121, 124, 138, 139, 142, 146, 165, 169], "q = (1/2, 1/2, 0)": [43, 53, 58, 70, 77, 79, 82, 87, 92, 95, 98, 112, 117, 121, 126, 129, 135, 145, 148, 156, 159]}, "dispersion_cm-1": {"(ζ, 0, 0)": {"ζ = 0": [0, 0, 0, 50, 62, 65, 66, 75, 79, 103, 105, 108, 111, 113, 123, 126, 132, 141, 141, 174, 192], "ζ = 1/4*": [9, 11, 19, 49, 62, 62, 64, 71, 83, 98, 105, 110, 110, 114, 125, 125, 134, 141, 141, 173, 191], "ζ = 1/2*": [19, 21, 36, 47, 47, 62, 63, 68, 86, 92, 106, 109, 110, 115, 123, 130, 135, 141, 142, 170, 189], "ζ = 3/4*": [27, 27, 31, 45, 48, 56, 64, 66, 88, 90, 106, 108, 110, 117, 124, 132, 134, 141, 142, 170, 187], "ζ = 1": [10, 29, 39, 44, 46, 55, 64, 66, 88, 90, 107, 107, 110, 117, 124, 130, 135, 142, 142, 170, 185]}, "(0, ζ, 0)": {"ζ = 0": [0, 0, 0, 50, 62, 65, 66, 75, 79, 103, 105, 108, 111, 113, 123, 126, 132, 141, 141, 174, 192], "ζ = 1/4*": [20, 38, 50, 64, 71, 75, 76, 83, 86, 98, 100, 110, 114, 119, 126, 128, 132, 145, 147, 163, 170], "ζ = 1/2*": [41, 59, 60, 65, 77, 82, 82, 84, 88, 100, 100, 112, 114, 120, 125, 131, 136, 144, 148, 154, 160], "ζ = 3/4*": [39, 45, 47, 61, 73, 76, 80, 89, 90, 90, 104, 106, 111, 122, 123, 129, 130, 144, 147, 154, 168], "ζ = 1": [10, 29, 39, 44, 46, 55, 64, 66, 88, 90, 107, 107, 110, 117, 124, 130, 135, 142, 142, 170, 185]}, "(0, 0, ζ)": {"ζ = 0": [0, 0, 0, 50, 62, 65, 66, 75, 79, 103, 105, 108, 111, 113, 123, 126, 132, 141, 141, 174, 192], "ζ = 1/8*": [12, 13, 17, 50, 62, 62, 66, 74, 83, 101, 106, 110, 110, 112, 123, 126, 133, 141, 141, 174, 190], "ζ = 1/4*": [22, 24, 34, 49, 58, 63, 68, 75, 86, 99, 106, 109, 111, 115, 120, 128, 137, 141, 142, 172, 184], "ζ = 3/8*": [27, 31, 46, 48, 61, 64, 70, 73, 82, 100, 107, 108, 109, 114, 119, 130, 142, 143, 143, 170, 177], "ζ = 1/2": [27, 35, 44, 56, 64, 67, 69, 71, 78, 101, 108, 108, 109, 112, 121, 130, 142, 143, 146, 168, 174]}}, "density_of_states": {"bin_width_cm-1": 10, "percent_of_modes": [0, 1, 2, 3, 5, 6, 8, 7, 9, 7, 8, 10, 8, 7, 10, 2, 6, 2, 1, 0], "percent_imaginary": 0.4}, "mean_frequency_cm-1": null, "zero_point_energy_meV_per_atom": null, "vibrational_entropy_J_per_K_mol_atoms": null, "isochoric_heat_capacity_J_per_K_mol_atoms": null}, "ground_state": {"method": "r²SCAN+rVV10", "program": "our DFT code", "energy_above_hull_meV_per_atom": 67, "magnetic_order": "none"}, "notes_on_the_results": {"notes": ["The imaginary modes weren't calculated again with more k-points, although too few can make one where the bands are steep.", "There are imaginary modes at 1 of the 6 wavevectors that were calculated. The lowest calculated mode is 49i cm⁻¹ at q = (1, 0, 1/2). It has 82% of its kinetic energy on Se and 18% on Sn. Se moves furthest. So the crystal, as calculated, would distort at 0 K, unless zero-point motion prevents it. Heat can make such a structure stable, which harmonic phonons can't show.", "The sums over the modes don't count as values, since they need every mode to be real. With every imaginary mode, which is 0.4% of all, taken as a real one of the same size, the sums over the zone give a mean frequency of 101 cm⁻¹, a zero-point energy of 18.8 meV per atom, and at 298 K an entropy of 45.6 and a heat capacity of 24.4 J/(K·mol of atoms).", "The remaining notes are on the crystal's structure and ground state.", "Another structure of this formula, one from Alexandria in space group R-3m, lies 27 meV per atom below the crystal."]}, "run_times": {"this_property": ["Our DFT code, r²SCAN+rVV10 single point, 65 runs: from 16 s (7 atoms, 480 k-points) to 66 s (14 atoms, 240 k-points) on 16 vCPUs (AMD EPYC), summing to 47 min.", "phonopy, phonon spectrum and thermal properties from given force constants (7 atoms): 2 s on 4 vCPUs (Intel Xeon).", "phonopy, phonon density of states from given force constants (7 atoms): 2 s on 4 vCPUs (Intel Xeon).", "phonopy, phonon dispersion from given force constants (7 atoms): 2 s on 4 vCPUs (Intel Xeon).", "Together these used 13 vCPU-hours."]}}